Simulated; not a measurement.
{"formula": "Ga7Se10", "space_group": "R32", "property": "point defect", "of": {"defect": "P on Se's site", "site": ["Se", "18f", 0.0311, 0.465, 0.393]}, "method": {"name": "DD-RSH-CAM supercell at one k-point, with the atoms held where r²SCAN+rVV10 left them after a search in PBEsol, and corrected for its size", "program": "VASP 6.6.1, with our DFT code for the band gap and the permittivities, and pydefect 0.10.1 for the correction", "known_error": "Four deep acceptors' levels were 0.4 to 1.2 eV deeper than measured."}, "notes": ["Charges from +1 to −1 were calculated, in a supercell of 68 atoms whose images lie 13.3 Å apart. There, at one mean-value k-point, away from Γ, VASP relaxed twelve defect structures with PBEsol, and then, with r²SCAN+rVV10, the best at each charge that the defect held. A relaxation stops, often at its first step in the second functional, once it is predicted to gain under 4 meV more in the first or 8 meV in the second, and that gain is counted. One that runs out of steps may have up to 50 meV left. The size correction (after Kumagai and Oba) uses a static permittivity of 9.0 to 11.2 by axis. Of three sites it is on the one that is lowest at a charge of −1, by 0.10 and 0.89 eV in PBEsol. Its other charges were started only there, and on another site its levels may differ. Of the five sites that Se has, only three were calculated.", "Only the nearest neighbours are listed, so longer bonds may be left out.", "The remaining notes are on the crystal's structure and ground state.", "The gap in r²SCAN+rVV10 is typically 20 to 30% too narrow, by our tests."], "caution": "Some of these results are doubtful; see the notes after them.", "structure": {"cell": {"a": 13.298, "c": 16.694}, "sites": [["Ga", "6c", 0, 0, 0.0733], ["Ga", "18f", 0.0047, 0.4179, 0.7494], ["Ga", "18f", 0.0794, 0.1938, 0.2713], ["Se", "6c", 0, 0, 0.3306], ["Se", "9d", 0.5861, 0, 0], ["Se", "9e", 0.1749, 0, 0.5], ["Se", "18f", 0.0311, 0.465, 0.393], ["Se", "18f", 0.0557, 0.8648, 0.1311]], "relaxed_in": "r²SCAN+rVV10", "starting_structure": "a guess, made by putting other elements into another crystal's structure, and relaxing or resizing it with learned potentials"}, "values": {"host_band_gap_eV": 3.0, "stable_charges": [1, -1], "further_charges_may_be_stable": true, "transition_levels": [{"charges": "+1/-1", "above_valence_band_eV": 0.8, "below_conduction_band_eV": 2.2}]}, "ground_state": {"method": "r²SCAN+rVV10", "program": "our DFT code", "energy_above_hull_meV_per_atom": 3, "magnetic_order": "none"}, "notes_on_the_results": {"notes": ["VASP then ran DD-RSH-CAM on three of the defect's structures and on the perfect cell, with the atoms held. Those are the states that were stable in r²SCAN or might become so, and the hybrid hasn't tested any other charge. The valence-band top is the perfect cell's highest level, moved by r²SCAN's step from its k-point to the true top, and the gap of 3.0 eV is DD-RSH-CAM's by our DFT code. DD-RSH-CAM's share of exact exchange falls from 100% at short range to 15% at long range, which is the inverse of the crystal's electronic permittivity, and is half way between at 0.4 Å.", "As the Fermi level rises through the gap, the defect's charge goes from +1 to −1. (+1/−1) lies 0.80 eV above the valence-band top and 2.20 eV below the conduction-band bottom. It takes more than one electron at once, but there the charge 0 lies 0.08 eV higher, so near that a negative U isn't shown.", "Counting from the valence-band top, the study from r²SCAN+rVV10's energies, in HSE06's gap of 2.6 eV, has (+1/0) at 0.49 eV; (0/−1) at 0.52 eV. That puts (+1/0) 2.06 eV and (0/−1) 2.03 eV below HSE06's conduction-band bottom. Not all of that study's levels are settled.", "At a charge of −1, it has 3 Ga at 2.33 Å, where Se had 3 Ga at 2.46 Å. At a charge of +1, it has 3 Ga at 2.31 to 2.35 Å, where Se had 3 Ga at 2.46 Å, and 2 Se atoms have moved 1.3 Å off their sites."]}, "run_times": {"this_property": ["Our DFT code, r²SCAN DFPT permittivity and Born charges with their ground state (34 atoms, 3×3×3 k-mesh, further k-points of its own for the field's response): 2.0 min on 16 vCPUs (AMD EPYC).", "Our DFT code, RPA@r²SCAN dielectric matrix at one q-point with its ground state (34 atoms, 1 k-point, 3,555 empty bands, 100 eV screening cutoff): 3.8 min on 16 vCPUs (AMD EPYC).", "Our DFT code, DD-RSH-CAM single point (34 atoms, 2×2×2 k-mesh): 2.9 min on 32 vCPUs (Intel Xeon).", "Our DFT code, DD-RSH-CAM's screened stand-in single point with band energies (34 atoms, 2×2×2 k-mesh, bands at 3 k-points): 5.4 min on 32 vCPUs (AMD EPYC).", "Our DFT code, r²SCAN single point (34 atoms, 3×3×3 k-mesh): 56 s on 4 vCPUs (AMD EPYC).", "Our DFT code, r²SCAN single point (34 atoms, 54 k-points): 32 s on 16 vCPUs (AMD EPYC).", "Our DFT code, r²SCAN single point with band energies, 2 runs (34 atoms, 3×3×3 k-mesh): 30 s (bands at 11 k-points) and 41 s (bands at 25 k-points) on 16 vCPUs (AMD EPYC).", "Our DFT code, HSE06 single point with band energies (34 atoms, 2×2×2 k-mesh, bands at 3 k-points): 4.3 min on 32 vCPUs (AMD EPYC).", "Our DFT code, r²SCAN single point with band energies (34 atoms, 3×3×3 k-mesh, bands at 4 k-points): 23 s on 16 vCPUs (AMD EPYC).", "Our DFT code, r²SCAN DFPT Γ-point phonons, permittivity and Born charges with their ground state (34 atoms, 3×3×3 k-mesh, further k-points of its own for the field's response): 6.1 min on 16 vCPUs (AMD EPYC).", "pydefect, finite-size charge corrections, 13 runs: 2 s each on 4 vCPUs, summing to 26 s.", "Its runs, timed or not, include those on the perfect crystal, and the semilocal search for the defect's structures."]}}